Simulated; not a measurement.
{"formula": "Mg2Sn2Bi", "space_group": "P2_1/m", "property": "plasma frequency and Fermi velocity", "method": {"name": "r²SCAN+rVV10", "program": "The DFT code and BoltzTraP2 26.3.1", "known_error": "In our tests on 28 metals, its plasma frequencies missed the measured ones by 13% in the median and were mostly too high, most of all in the magnets Fe and FeSn, at 1.7 and 2.6 times the measured."}, "notes": ["BoltzTraP2 interpolated the bands from 4424 irreducible k-points. The sums over the Fermi surface are at 300 K, without spin–orbit coupling. The plasma frequency is Drude's, unscreened. All electrons are taken to have one mean free path λ, which isn't calculated. Correlations that make electrons heavier are left out."], "values": {"plasma_frequency_eV": 7.05, "rms_fermi_velocity_1e5_m_per_s": 11.5, "resistivity_times_mean_free_path_1e-16_ohm_m2": 12.1, "lowest_plasma_frequency_eV": 5.49, "highest_plasma_frequency_eV": 8.34, "resistivity_times_mean_free_path_along_best_axis_1e-16_ohm_m2": 9.36, "resistivity_times_mean_free_path_along_worst_axis_1e-16_ohm_m2": 17.0}, "structure": {"cell": {"a": 6.506, "b": 4.549, "c": 8.893, "beta": 95.3}, "sites": [["Mg", "2e", 0.0313, 0.25, 0.2554], ["Mg", "2e", 0.6591, 0.25, 0.5856], ["Sn", "2e", 0.1806, 0.25, 0.5934], ["Sn", "2e", 0.5321, 0.25, 0.2217], ["Bi", "2e", 0.7986, 0.25, 0.9342]], "relaxed_in": "r²SCAN+rVV10", "starting_structure": "a calculated one from the Alexandria database"}, "ground_state": {"method": "r²SCAN+rVV10", "program": "dft", "energy_above_hull_meV_per_atom": 143, "magnetic_order": "none"}, "notes_on_the_results": {"notes": ["The plasma frequency is 8.34 eV at 13° from [101], 7.04 along b and 5.49 at 4° from [10−1], with a root mean square of 7.05. On their own k-mesh, these sums have 0.37 states per eV and atom at the Fermi level.", "The resistivity times λ is 9.36 × 10⁻¹⁶ Ω m² at 11° from [101], 12.2 along b and 17.0 at 7° from [10−1], with a harmonic mean of 12.1."]}, "run_times": {"this_property": ["r²SCAN+rVV10 single point with band energies, 10 runs (10 atoms, 180 k-points): from 11 s (bands at 84 k-points) to 65 s (bands at 2,212 k-points) on 16 vCPUs (AMD EPYC), summing to 4.5 min.", "BoltzTraP2, band interpolation and Boltzmann transport, 4 runs (10 atoms): from 10 s (6 bands, 84 irreducible k-points) to 27 s (8 bands, 1,638 irreducible k-points) on 4 vCPUs (Intel Xeon), summing to 72 s.", "BoltzTraP2, band interpolation and Boltzmann transport (10 atoms, 8 bands, 4,424 irreducible k-points): 64 s on 32 vCPUs (AMD EPYC).", "Together these used 1.8 vCPU-hours."]}}